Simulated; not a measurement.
{"formula": "ScHf4Zr3N8", "space_group": "R-3m", "property": "orbital make-up of the electronic states", "method": {"name": "r²SCAN, with Löwdin's projections of the states", "program": "our DFT code", "known_error": "In our tests on 61 crystals, our DFT code and VASP agreed within 0.05 eV on a centre and 1 point on a share nine times in ten, but another choice of orbitals often changes a share by 10 to 60% of itself, and typically moves a centre by 0.1 eV, or by 0.3 for an early metal's d and 0.7 for a metal's p."}, "notes": ["Our DFT code projects the states on free atoms' orbitals, made orthogonal by Löwdin's method, and our own script averages over energy, so counts and shares are approximate.", "A shell's centre is the mean energy of the middle 80% of its filled states, over all its element's atoms, and its marks are the means around their 10% and 90% points. Its count includes its share of the bonds, so a formally empty shell has one too.", "What a shell has below the lowest energy that is counted, as in the 2s bands of N, O and F, is left out, so its count can be short.", "Energies are from the Fermi level, and states are counted down to −12 eV. A shell may have gaps between its marks, so its centre is a mean and needn't be a level. Weight in a distant band can pull a mark far out, and the centre too.", "Densities of states are of both spins, and are converged to about 5%, except beside narrow peaks and in dips. Those at the Fermi level are averaged over about 0.1 eV, so beside a steep edge they take in its tail.", "The rest of the states lies in shells that aren't named, such as most elements' outer s, or in no orbital, as between the atoms. Most metals' empty p shells aren't projected on, so their neighbours' counts and shares take in part of that weight.", "The d shell of Sc is wide enough to take in part of the neighbours' states, so its weight in the filled states and at the Fermi level can be too high.", "These states are calculated without spin–orbit coupling, which would split Hf 5d."], "structure": {"cell": {"a": 6.425, "c": 15.762}, "sites": [["Sc", "3a", 0, 0, 0], ["Hf", "3b", 0, 0, 0.5], ["Hf", "9d", 0.5, 0, 0.5], ["Zr", "9e", 0.5, 0, 0], ["N", "6c", 0, 0, 0.2464], ["N", "18h", 0.1649, 0.8351, 0.0859]], "relaxed_in": "r²SCAN", "starting_structure": "a calculated one from the Alexandria database"}, "values": {"filled_shells": {"Sc 3d": {"electrons_per_atom": 1.6, "centre_eV": -4.1, "lower_mark_eV": -6.6, "upper_mark_eV": -0.5}, "Hf 5d": {"electrons_per_atom": 2.3, "centre_eV": -4.86, "lower_mark_eV": -7.2, "upper_mark_eV": -0.7}, "Zr 4d": {"electrons_per_atom": 2.5, "centre_eV": -4.18, "lower_mark_eV": -7.0, "upper_mark_eV": -0.5}, "N 2p": {"electrons_per_atom": 4.2, "centre_eV": -5.5, "lower_mark_eV": -7.1, "upper_mark_eV": -3.8}}, "states_at_the_fermi_level_per_eV_per_atom": 0.3, "mean_states_per_eV_per_atom_in_ranges_from_the_fermi_level": {"−1.5 to 0 eV": 0.21, "−0.3 to 0 eV": 0.29, "0 to 0.3 eV": 0.3, "0 to 1.5 eV": 0.35}, "shares_at_the_fermi_level_percent": {"Zr 4d": 38, "Hf 5d": 33, "N 2p": 16, "Sc 3d": 8, "the rest": 4}, "states_at_the_fermi_level_per_eV_per_atom_of_its_element": {"Sc 3d": 0.41, "Hf 5d": 0.41, "Zr 4d": 0.62, "N 2p": 0.1}}, "ground_state": {"method": "r²SCAN", "program": "our DFT code", "energy_above_hull_meV_per_atom": 37, "magnetic_order": "none"}, "notes_on_the_results": {"notes": ["Within 1.5 eV of the Fermi level the density of states, per eV and atom and averaged over about 0.1 eV, is highest (0.40) at +1.45 eV. Within 1.5 eV of the Fermi level it is lowest (0.14) at the lower end of that range."]}, "run_times": {"this_property": ["Our DFT code, r²SCAN single point with density of states (16 atoms, 7×7×7 k-mesh, 13×13×13 k-mesh for the density of states): 31 s on 16 vCPUs (AMD EPYC)."]}}